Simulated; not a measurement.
{"formula": "ScZrAu2", "space_group": "P4/mmm", "property": "plasma frequency and Fermi velocity", "method": {"name": "r²SCAN", "program": "The DFT code and BoltzTraP2 26.3.1", "known_error": "In our tests on 28 metals, its plasma frequencies missed the measured ones by 13% in the median and were mostly too high, most of all in the magnets Fe and FeSn, at 1.7 and 2.6 times the measured."}, "notes": ["BoltzTraP2 interpolated the bands from 855 irreducible k-points. The sums over the Fermi surface are at 300 K, without spin–orbit coupling. The plasma frequency is Drude's, unscreened. All electrons are taken to have one mean free path λ, which isn't calculated. Correlations that make electrons heavier are left out.", "These are the figures of the magnetic order that is given, and can change much with that order."], "caution": "The crystal's structure or ground state is in some doubt; see the notes after the results.", "structure": {"cell": {"a": 4.863, "c": 3.334}, "sites": [["Sc", "1a", 0, 0, 0], ["Zr", "1c", 0.5, 0.5, 0], ["Au", "2e", 0, 0.5, 0.5]], "relaxed_in": "r²SCAN", "starting_structure": "a calculated one from the Alexandria database"}, "values": {"plasma_frequency_eV": 4.17, "rms_fermi_velocity_1e5_m_per_s": 3.72, "resistivity_times_mean_free_path_1e-16_ohm_m2": 11.2, "lowest_plasma_frequency_eV": 3.89, "highest_plasma_frequency_eV": 4.68, "resistivity_times_mean_free_path_along_best_axis_1e-16_ohm_m2": 9.0, "resistivity_times_mean_free_path_along_worst_axis_1e-16_ohm_m2": 12.8}, "ground_state": {"method": "r²SCAN", "program": "dft", "energy_above_hull_meV_per_atom": 68, "magnetic_order": "antiferromagnetic"}, "notes_on_the_results": {"notes": ["The plasma frequency is 3.89 eV in the ab plane and 4.68 along c, with a root mean square of 4.17. On their own k-mesh, these sums have 0.95 states per eV and atom at the Fermi level.", "The resistivity times λ is 12.8 × 10⁻¹⁶ Ω m² in the ab plane and 9.00 along c, with a harmonic mean of 11.2.", "The remaining notes are on the crystal's structure and ground state.", "Another structure of this formula, one built by analogy with a form of ScZrSi₂, in space group Amm2, lies 56 meV per atom below the crystal.", "DFT often gives a metal weak moments that the real one lacks, so this one's may not be real."]}, "run_times": {"this_property": ["r²SCAN single point with band energies, 8 runs (8 atoms, 1,300 k-points, spin-polarised): from 26 s (bands at 140 k-points) to 58 s (bands at 427 k-points) on 16 vCPUs, summing to 5.7 min.", "BoltzTraP2, band interpolation and Boltzmann transport, 4 runs (8 atoms, 16 bands): from 8 s (60 irreducible k-points) to 13 s (855 irreducible k-points) on 4 vCPUs (AMD EPYC), summing to 39 s.", "Together these used 94 vCPU-minutes."]}}